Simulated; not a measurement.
{"property": "core-level binding energies and their shifts (XPS)", "surface": "α-cristobalite SiO₂(101) with 2.4 OSiMe₃ and 2.4 OH per nm²", "species": "Hf(NEtMe)4 (tetrakis(ethylmethylamido)hafnium), adsorbed whole. No atom of it is within bonding distance of the surface, and it has no ordinary hydrogen bond.", "structure_from": "r²SCAN+rVV10 in our DFT code relaxed it, after a search with a learned potential. It's the lowest structure found in which the adsorbate stays whole, and its reactions, which may lead lower, weren't searched for. In that functional it lies at -0.90 eV from the clean slab and the free adsorbate.", "series": ["Core levels after adsorption of compounds of Hf on α-cristobalite SiO₂(101) with 2.4 OSiMe₃ and 2.4 OH per nm², changing the ligands", "Core levels after adsorption of Hf(NEtMe)4 on the metals, nitrides and oxides that meet in selective deposition, changing the surface", "Core levels after adsorption of Hf(NEtMe)4 on α-cristobalite SiO₂(101), changing how the surface is ended"], "slab": "The slab was cut from the bulk crystal, with two sheets of tetrahedra. Its lowest layers are held at the bulk's places, and their cut bonds are capped with H. Its top was annealed with the learned potential PET-MAD-S 1.6, and r²SCAN+rVV10 then chose among several forms. SiMe₃ took the place of H in half of the silanols. Here its cell has 64 O, 36 Si, 80 H, 24 C, Hf and 4 N in all, on 1.63 nm², which makes 0.61 of the added species per nm². The groups are crowded, and this is one of several ways to place them.", "definition": "A binding energy is the energy that takes one electron out of that atom's core shell, with the other electrons relaxed and the nuclei held, as in the main line of an X-ray photoelectron spectrum (XPS). It counts from the clean face's vacuum level, with the substrate's own lines held where they are on the clean face, as spectra are aligned in practice. A measured spectrum counts from the sample's Fermi level, and so lies several eV lower, so it's the distances between the lines here, the substrate's included, that compare with one. A shift is this line less the other, so that a positive one is a higher binding energy. Its initial-state part is the change in the depth of the shell's Kohn–Sham level without a hole, and its final-state part is the rest, which is negative where the hole is better screened. Satellites, multiplets and vibrations are left out.", "method": "Plane-wave PAW DFT in VASP 6.6.1, in r²SCAN, HSE06 and PBEsol, all on that one structure, with a cutoff of 450 eV, real-space projectors, Gaussian smearing of 0.05 eV, the Γ point, and the Coulomb kernel cut off across the vacuum. The PAW files are O, Si_GW, H, C, Hf_sv_GW and N_GW. Each energy is the difference of two self-consistent total energies, with and without the hole (ΔSCF). The hole is spherical and has no spin, and the rest of the core is frozen. The runs have no spin. The electron leaves the slab. Our own classical correction turns the thin slab, with a hole in every cell, into a thick solid with one hole. It treats the hole as a charge in a layered dielectric (after Komsa and Pasquarello, Phys. Rev. Lett. 110, 095505, 2013), whose permittivity is the slab's own answer to a field in r²SCAN. With a hole the bands' fillings are held, with few or no empty bands, so VASP's warnings of too few bands and of their order are expected. The energy is minimised until a step gains under 3 meV, or for at most 16 steps (twice, if those still gain over 30), in PBEsol from the ground state's orbitals, and then in each other functional from the last one's. That aims at the state which grows out of the ground state, though where the hole pulls an empty level down, electrons can drift into it. Charges are Bader's, from critic2, and count the hole's own. They're only a rough guide to a shift, since a hole makes its atom's basin swell, and the border between two atoms of one element moves easily. So a species' gain of Bader electrons overstates what the hole draws from the slab, most of all where its atom is bonded to the surface. A bond here is a distance within about 0.4 Å of the sum of two covalent radii.", "scale": "The calculation gives only differences, so each functional is made to match one measured line of each element, which no shift depends on: Hf 4f7/2 at 14.2 eV from the Fermi level in hafnium (as given by the X-Ray Data Booklet), with HSE06 made to match r²SCAN on HfCl4 gas instead; N 1s at 405.52 eV in NH3 gas (as given by Jana and Herbert, 2023); C 1s at 290.84 eV in CH4 gas (as given by Wang and Chong, 2025); O 1s at 539.9 eV in H2O gas (as given by Ozaki et al., 2016); Si 2p3/2 at 107.1 eV in SiH4 gas (our estimate from the 107.3 eV that Ozaki et al., 2016 give for Si 2p, which we take for the doublet's centre). ", "known_errors": "Our lab check was on OH, water and small molecules on oxides, half of them on TiO₂. r²SCAN missed 14 measured shifts between two lines of one element in one sample by 0.30 eV on average, or 11% of their mean size (HSE06 by 0.31 eV and PBEsol by 0.29 eV), and by 1.1 at most, and had the right sign in 14 of the 14 of 0.2 eV or more. It missed 4 distances between lines of unlike elements by 0.34 eV on average, or 0.16% (HSE06 by 0.26 eV and PBEsol by 0.53 eV), and by 0.5 at most. That met our own marks. It had no case like this one, with such a species on this sort of substrate, so these values' errors may be larger. A transition metal's own line in a compound is less sure: r²SCAN missed 6 measured shifts of Ti, Cr, Fe and Co between gases by 0.45 eV on average, or 18% (HSE06 by 0.30 eV). The scale of Hf is set in a metallic crystal, and carries over to other materials less well. On such scales r²SCAN's binding energies of gases were off from measurements by -0.1 to +0.1 eV for Sn, -1.2 to -0.3 eV for Ti, -1.1 to -0.3 eV for Cr, +0.3 to +0.4 eV for Fe and +0.2 to +0.9 eV for Co (at most 0.3%), and no other element was tested. A distance between such a line and another element's has that error too, and shifts between like compounds should be surer. On the molecules by which we chose the PAW files, r²SCAN's shifts differed on average from those of all-electron PySCF, whose whole core relaxes, by 0.04 eV for Hf (2%; 3 molecules; 0.25 eV in the final-state part alone), 0.04 eV for N (1%; 8 molecules; 0.02 eV in the final-state part alone), 0.05 eV for C (1%; 10 molecules; 0.03 eV in the final-state part alone), 0.03 eV for O (2%; 8 molecules; 0.05 eV in the final-state part alone) and 0.18 eV for Si (7%; 6 molecules; 0.11 eV in the final-state part alone). In tests on a few insulators and semiconductors, a line moved by 0.03 eV on average and 0.16 at most with the holes twice as far apart, at the same coverage (21 holes, in PBEsol); by 0.03 eV on average and 0.10 at most with a thicker slab (9 holes, in PBEsol); by 0.01 eV on average and 0.08 at most with a finer k-mesh (15 holes, in PBEsol); by 0.03 eV on average and 0.13 at most with a cutoff of 600 eV and exact projectors (9 holes, in r²SCAN). Between our thin slabs of one compound, the distance of the substrate's own lines from each other varies by up to about 0.4 eV (0.7 in SrTiO₃). No shift of a surface species from a free molecule was checked against measurements, and such a one also has the error of the face's vacuum level. The lines are for this coverage, and include the field of the species in the other cells. In three PBEsol tests outside metals, a quarter of the coverage moved a line by 0.14 to 0.37 eV, or 14 to 27% of the species' change to the vacuum level. A line also depends on its structure: bonds 0.02 Å shorter moved one molecule's Hf 4f by 0.22 eV.", "substrate": {"about": "Its own lines are of a hole on one atom near the clean slab's middle, which is only 7 Å under its outermost atoms, moved by their initial-state shifts to the mean of that element's atoms there.", "binding_energy_eV": {"Si 2p3/2": {"r²SCAN": 107.84, "HSE06": 107.87, "PBEsol": 107.58}, "O 1s": {"r²SCAN": 537.27, "HSE06": 537.23, "PBEsol": 537.22}}, "electronic_permittivity_in_the_slab's_middle_in_r²SCAN": 2.2, "change_of_the_vacuum_level_from_the_clean_face's_in_r²SCAN_eV": 0.08}, "lines": [{"line": "Hf 4f7/2", "atom": "Hf1", "which_is": "Hf in Hf(NEtMe)4 (which has no bond to the surface), bonded to 4 N", "atoms_like_it_with_itself": 1, "bond_lengths_ang": {"N": [2.03, 2.04, 2.05, 2.05]}, "height_over_the_clean_face's_outermost_heavy_atom_ang": 2.0, "binding_energy_eV": {"r²SCAN": 19.54, "HSE06": 19.52, "PBEsol": 19.23}, "shifts": [{"from": "free Hf(NEtMe)4's Hf bonded to 4 N", "eV": {"r²SCAN": -0.6, "HSE06": -0.6, "PBEsol": -0.63}, "initial-state_part_in_r²SCAN_eV": -0.05, "final-state_part_in_r²SCAN_eV": -0.55}], "in_r²SCAN": {"bader_charge_without_and_with_the_hole_e": [2.31, 2.3], "species'_gain_of_bader_electrons_with_the_hole": 0.06, "correction_for_the_hole's_images_already_included_eV": 2.5}}, {"line": "N 1s", "atom": "N2", "which_is": "N in Hf(NEtMe)4 (which has no bond to the surface), bonded to 2 C and Hf", "atoms_like_it_with_itself": 4, "bond_lengths_ang": {"C": [1.45, 1.45], "Hf": [2.05]}, "height_over_the_clean_face's_outermost_heavy_atom_ang": 0.7, "binding_energy_eV": {"r²SCAN": 401.96, "HSE06": 402.0, "PBEsol": 402.11}, "shifts": [{"from": "free Hf(NEtMe)4's N bonded to 2 C and Hf", "eV": {"r²SCAN": -0.79, "HSE06": -0.81, "PBEsol": -0.83}, "initial-state_part_in_r²SCAN_eV": -0.11, "final-state_part_in_r²SCAN_eV": -0.68}], "in_r²SCAN": {"bader_charge_without_and_with_the_hole_e": [-1.32, -1.21], "species'_gain_of_bader_electrons_with_the_hole": 0.06, "range_of_the_like_atoms'_initial-state_shifts_from_this_one_eV": [-0.04, 0.03], "correction_for_the_hole's_images_already_included_eV": 2.43}}, {"line": "C 1s", "atom": "C3", "which_is": "C in Hf(NEtMe)4 (which has no bond to the surface), bonded to 3 H and N", "atoms_like_it_with_itself": 4, "bond_lengths_ang": {"H": [1.09, 1.1, 1.1], "N": [1.45]}, "height_over_the_clean_face's_outermost_heavy_atom_ang": 3.2, "binding_energy_eV": {"r²SCAN": 290.04, "HSE06": 290.07, "PBEsol": 289.99}, "shifts": [{"from": "free Hf(NEtMe)4's C bonded to 3 H and N", "eV": {"r²SCAN": -0.69, "HSE06": -0.69, "PBEsol": -0.72}, "initial-state_part_in_r²SCAN_eV": -0.18, "final-state_part_in_r²SCAN_eV": -0.51}], "in_r²SCAN": {"bader_charge_without_and_with_the_hole_e": [0.4, -0.75], "species'_gain_of_bader_electrons_with_the_hole": 0.05, "range_of_the_like_atoms'_initial-state_shifts_from_this_one_eV": [-0.14, 0.31], "correction_for_the_hole's_images_already_included_eV": 2.57}}, {"line": "C 1s", "atom": "C4", "which_is": "C in Hf(NEtMe)4 (which has no bond to the surface), bonded to 2 H, N and C", "atoms_like_it_with_itself": 4, "bond_lengths_ang": {"H": [1.1, 1.11], "N": [1.44], "C": [1.52]}, "height_over_the_clean_face's_outermost_heavy_atom_ang": 4.7, "binding_energy_eV": {"r²SCAN": 290.23, "HSE06": 290.27, "PBEsol": 290.21}, "shifts": [{"from": "free Hf(NEtMe)4's C bonded to 2 H, N and C", "eV": {"r²SCAN": -0.59, "HSE06": -0.59, "PBEsol": -0.62}, "initial-state_part_in_r²SCAN_eV": -0.09, "final-state_part_in_r²SCAN_eV": -0.5}], "in_r²SCAN": {"bader_charge_without_and_with_the_hole_e": [0.48, -0.71], "species'_gain_of_bader_electrons_with_the_hole": 0.04, "range_of_the_like_atoms'_initial-state_shifts_from_this_one_eV": [-0.02, 0.11], "correction_for_the_hole's_images_already_included_eV": 2.68}}, {"line": "C 1s", "atom": "C5", "which_is": "C in Hf(NEtMe)4 (which has no bond to the surface), bonded to 3 H and C", "atoms_like_it_with_itself": 4, "bond_lengths_ang": {"H": [1.09, 1.09, 1.09], "C": [1.52]}, "height_over_the_clean_face's_outermost_heavy_atom_ang": 5.5, "binding_energy_eV": {"r²SCAN": 289.52, "HSE06": 289.53, "PBEsol": 289.49}, "shifts": [{"from": "free Hf(NEtMe)4's C bonded to 3 H and C", "eV": {"r²SCAN": -0.59, "HSE06": -0.59, "PBEsol": -0.62}, "initial-state_part_in_r²SCAN_eV": -0.12, "final-state_part_in_r²SCAN_eV": -0.47}], "in_r²SCAN": {"bader_charge_without_and_with_the_hole_e": [0.05, -1.11], "species'_gain_of_bader_electrons_with_the_hole": 0.04, "range_of_the_like_atoms'_initial-state_shifts_from_this_one_eV": [-0.26, 0.17], "correction_for_the_hole's_images_already_included_eV": 2.75}}], "agreement_of_the_functionals": {"shifts_whose_sign_they_agree_on": 5, "shifts_whose_sign_they_disagree_on": 0, "their_mean_span": "0.03 eV, or 5% of the shifts' mean size"}, "clean_face's_top_atoms'_binding_energies_in_r²SCAN_eV": ["C bonded to 3 H and Si, 0.0 Å deep: 289.00", "C bonded to 3 H and Si, 0.8 Å deep: 288.84", "C bonded to 3 H and Si, 1.9 Å deep: 288.60"], "structure": {"about": "In Å, with z along the outward normal. The atoms with lines are numbered, and the rest of the species and the slab's nearest atoms follow.", "cell_ang": [[12.857, 0.0, 0.0], [-2.052, 12.692, 0.0], [0.0, 0.0, 28.0]], "atoms": ["Hf1 0.00 0.00 0.00", "N2 1.48 -0.62 -1.28", "C3 2.15 1.98 1.18", "C4 -0.26 -1.86 2.69", "C5 0.28 -0.73 3.55", "C -2.27 1.25 -3.22", "C -1.66 1.70 -1.90", "N -1.74 0.71 -0.83", "C -3.03 0.70 -0.18", "H -1.70 0.43 -3.66", "H -3.29 0.91 -3.08", "H -2.30 2.08 -3.94", "H -2.15 2.63 -1.56", "H -0.61 1.97 -2.06", "H -3.86 0.57 -0.89", "H -3.09 -0.10 0.55", "H -3.22 1.66 0.34", "C -0.45 3.73 1.25", "C -0.16 2.35 1.83", "N 0.78 1.55 1.05", "H -0.90 3.64 0.26", "H 0.47 4.33 1.16", "H -1.14 4.28 1.90", "H 0.21 2.45 2.86", "H -1.11 1.80 1.91", "H 2.32 3.00 0.81", "H 2.81 1.33 0.60", "H 2.48 1.95 2.23", "N -0.53 -1.45 1.33", "C -1.16 -2.52 0.57", "H -0.45 0.08 3.63", "H 1.20 -0.31 3.14", "H 0.49 -1.09 4.56", "H 0.46 -2.70 2.70", "H -1.18 -2.25 3.14", "H -1.33 -2.22 -0.47", "H -2.14 -2.79 0.98", "H -0.55 -3.44 0.55", "C 2.72 -1.88 0.47", "C 2.71 -1.31 -0.94", "C 1.48 -0.25 -2.68", "H 3.68 -2.35 0.69", "H 1.93 -2.62 0.60", "H 2.56 -1.09 1.22", "H 2.90 -2.13 -1.65", "H 3.56 -0.62 -1.06", "H 1.53 -1.14 -3.34", "H 2.32 0.39 -2.95", "H 0.56 0.28 -2.95", "H -3.37 -1.28 -1.95", "H 3.59 1.87 -1.86", "H -1.54 4.24 -3.11", "H 0.83 -3.22 -1.75", "H -1.27 -1.73 -2.82", "H 1.55 2.80 -2.65", "H 1.00 3.66 -1.22", "H 7.59 1.97 -4.04", "H 5.64 -0.98 -2.28", "H -0.56 -1.91 -4.42", "H 5.19 1.21 -1.50", "H 1.64 -3.68 -3.24", "O 0.99 1.07 -5.36", "O -2.80 4.19 -5.38", "H 6.93 0.18 -2.60", "H -3.46 -3.04 -1.98", "H 7.57 2.68 -2.43", "H -2.11 -4.72 -1.31", "H -4.60 -2.12 -1.01", "H -2.27 -2.26 -4.17", "C -1.29 -2.35 -3.72", "C 1.54 3.77 -2.16", "H -1.24 5.46 -1.86", "O -1.96 2.14 -6.74"]}, "run_times": ["the ground state of a slab in VASP, in PBEsol and then r²SCAN and then HSE06, with its answer to a field (209 atoms): 4,000 s on 16 vCPUs (AMD EPYC).", "a core hole of a slab in VASP, in PBEsol and then r²SCAN and then HSE06, 5 runs (209 atoms): 1,257 to 1,612 s each on 16 vCPUs (Intel Xeon)."]}